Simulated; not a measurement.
{"formula": "Ca2TiO4", "space_group": "Pnma", "property": "point defect", "of": {"defect": "Cl on O's site", "site": ["O", "8d", 0.1633, 0.5397, 0.2802]}, "method": {"name": "r²SCAN supercell at one k-point, searched from several starting structures in PBEsol, corrected for its size, and set against HSE06's band edges", "program": "VASP 6.6.1, with our DFT code for the band edges and the permittivity, and pydefect 0.10.1 for the correction"}, "notes": ["Charges from +1 to −1 were calculated, in a supercell of 112 atoms whose images lie 12.7 Å apart. There, at one mean-value k-point, away from Γ, VASP relaxed twelve defect structures with PBEsol, and then, with r²SCAN, the best at each charge that the defect held. A relaxation stops, often at its first step in the second functional, once it is predicted to gain under 4 meV more in the first or 8 meV in the second, and that gain is counted. One that runs out of steps may have up to 50 meV left. The size correction (after Kumagai and Oba) uses a static permittivity of 8.2 to 8.6 by axis. Of three sites it is on the one that is lowest at a charge of +1, by 0.44 and 0.85 eV in PBEsol. Its other charges were started only there, and on another site its levels may differ.", "The remaining notes are on the crystal's structure and ground state.", "In a wide-gap oxide of Ti, V, Nb, Ta, Mo or W, the gap in r²SCAN is typically 0 to 15% below the measured edge of absorption, by our tests."], "caution": "Some of these results are doubtful; see the notes after them.", "values": {"host_band_gap_eV": 5.83, "stable_charges": [1, 0, -1], "transition_levels": [{"charges": "+1/0", "above_valence_band_eV": 4.39, "below_conduction_band_eV": 1.44}, {"charges": "0/-1", "above_valence_band_eV": 5.37, "below_conduction_band_eV": 0.46}], "formation_energy_with_fermi_level_at_valence_band_top_eV": {"+1": -2.57, "0": 1.82, "-1": 7.19}, "formation_energy_with_fermi_level_in_mid_gap_eV": 0.34, "growth_for_these_energies": {"favours_the_defect": "most", "chemical_potentials_from_elements_at_0_K_eV": {"Cl": -3.54, "O": -5.22}, "in_equilibrium_with": ["solid CaO from the Materials Project", "solid TiO from the Materials Project", "solid Ca₄OCl₆ from the Materials Project"]}, "unpaired_electrons": {"+1": 0, "0": 1, "-1": 0}, "capture_of_a_carrier": {"charge_before": 0, "captures": "hole", "zero_phonon_line_eV": 4.39, "relaxation_energy_eV": 1.16, "mean_phonon_energy_meV": 69, "huang_rhys_factor": 16.9, "classical_barrier_to_nonradiative_capture_eV": 2.24, "emission_peak_if_radiative_eV": 3.23, "emission_width_at_300_K_eV": 0.72}}, "structure": {"cell": {"a": 11.356, "b": 6.754, "c": 5.39}, "sites": [["Ca", "4a", 0, 0, 0], ["Ca", "4c", 0.2223, 0.25, 0.4929], ["Ti", "4c", 0.4038, 0.25, 0.9351], ["O", "4c", 0.0479, 0.25, 0.7152], ["O", "4c", 0.4071, 0.25, 0.2755], ["O", "8d", 0.1633, 0.5397, 0.2802]], "relaxed_in": "r²SCAN", "starting_structure": "a guess, made by putting other elements into another crystal's structure, and relaxing or resizing it with learned potentials"}, "ground_state": {"method": "r²SCAN", "program": "our DFT code", "energy_above_hull_meV_per_atom": 0, "magnetic_order": "none"}, "notes_on_the_results": {"notes": ["Aligned by the mean electrostatic potential, HSE06's valence-band top lies 0.69 eV below r²SCAN's, and its conduction-band bottom 0.40 eV above r²SCAN's, whose gap is 4.74 eV with the supercell's settings. Unless it is said below, a deep level stays put while those edges move, so its depth changes by that edge's shift.", "At a charge of +1, it has 1 Ti at 2.33 Å and 3 Ca at 2.64 to 2.76 Å, where O had 1 Ti at 1.82 Å and 3 Ca at 2.36 to 2.47 Å, and lies 0.3 Å off the site. At a charge of 0, with one unpaired electron and 86% of the atoms' spin on one Ti, it has 1 Ti at 2.46 Å and 3 Ca at 2.60 to 2.72 Å, where O had 1 Ti at 1.82 Å and 3 Ca at 2.36 to 2.47 Å, and lies 0.4 Å off the site. At a charge of −1, it has 3 Ca at 2.56 to 2.70 Å and 2 O at 3.03 to 3.08 Å, where O had 1 Ti at 1.82 Å and 3 Ca at 2.36 to 2.47 Å (of which 1 Ti is now 3.15 Å away), and lies 0.7 Å off the site.", "At a charge of 0 the defect can capture a hole from the valence-band top, which frees 4.39 eV. The atoms then move, by 1.9 amu^½ Å in mass-weighted distance, and give 1.16 eV to phonons, so the emission peaks at 3.23 eV. Of that relaxation, 0.29 eV is the correction for the cell's size, mostly for the ions' polarisation beyond it. The motion and its forces are only those within the cell. By the forces that set off that motion, the phonons' mean energy is 69 meV, and so the Huang–Rhys factor is 17. That makes the band 0.67 eV wide at half its height in the cold, and 0.72 eV at 300 K. The two states' parabolas cross 2.2 eV up, which is the classical barrier to capture without light. Any error in HSE06's gap passes into these energies. Stiff modes rule the phonons' mean energy, so the Huang–Rhys factor is a lower bound. The hole is taken from its band's edge, though by this method it first traps itself in this crystal, by 0.49 eV, which would lower the zero-phonon line by as much. In our tests in GaN, this method's emission peaks were 0.15 to 0.9 eV too low.", "Cl₂ and O₂ are taken as no richer than at 1000 K and 1 bar, and all else is at 0 K. With the Fermi level less than 2.57 eV above the valence-band top its energy is below zero, so it would form until it had pushed the Fermi level back. The supercell's shape and volume were held, and the strain around this Cl reaches its images, so the formation energies may be too high or too low.", "By this method, the last electron at a charge of −1 is bound hardly more deeply, if at all, than one that traps itself in the perfect crystal, which gains 0.63 eV with its self-interaction avoided. So it may belong or pass to the host, and that charge may not be stable. Only the nearest neighbours are listed, so longer bonds may be left out. In such a compound of Ti, HSE06's gap may be too wide as well as too narrow, and the levels' depths err with it. The edges' error also passes into the formation energies of charged states, and of those with a shallow or localised carrier."], "on_the_method": {"known_error": "Twenty donors' levels were 0.15 eV from measured ones on average, but the seven deeper than 0.1 eV were 0.4 off and the worst 1.4; formation energies were 0.5 eV off for Schottky and Frenkel pairs, nearly all in halides, and a like calculation of neutral oxygen vacancies was 0.8 eV off."}}, "run_times": {"this_property": ["Our DFT code, r²SCAN single point (28 atoms, 24 k-points): 15 s on 4 vCPUs (AMD EPYC).", "Our DFT code, HSE06 single point (28 atoms, 18 k-points): 84 s on 16 vCPUs (AMD EPYC).", "Our DFT code, r²SCAN single point with band energies (28 atoms, 64 k-points, bands at 4 k-points): 12 s on 16 vCPUs (AMD EPYC).", "Our DFT code, r²SCAN DFPT Γ-point phonons, permittivity and Born charges with their ground state (28 atoms, 24 k-points, further k-points of its own for the field's response): 58 s on 16 vCPUs (AMD EPYC).", "pydefect, finite-size charge corrections, 13 runs: 2 to 3 s each on 4 vCPUs (AMD EPYC), summing to 33 s.", "Its runs, timed or not, include those on the perfect crystal, and any on an element, but not those behind its hull of competing phases."]}}